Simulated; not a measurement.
{"material": "amorphous SiO₂/largely crystalline HfO₂ with an oxide layer of 50% Dy and 50% Ga", "family": "dipole layers between amorphous silica and largely crystalline hafnia", "design": {"dopant": "Ga", "codopant": "Dy", "share": 50}, "added_cations_1e14_per_cm2": {"Dy": 3.63, "Ga": 3.63}, "method": "Learned potentials made this structure. NEP89 quenched the two films, and PET-MAD relaxed them, and then, with every mass set to 25 u, melted the middle of the stack at 5000 K, held it at 3200 K for 4.5 ps, cooled it to 1400 K in 9 ps and then to 100 K, and relaxed it. r²SCAN in our DFT code at 500 eV (PAW, Γ point, dipole correction) then relaxed it for up to 12 steps, towards 0.12 eV/Å. Atoms tagged 0 stayed where the potentials put them, and those tagged 2 moved as one body. The undoped stacks' and crystalline oxides' values were calculated beforehand in our DFT code, with the same PAW files. A threshold shift is the vacuum step of a blank, which is the same stack with a layer of HfO₂, less this stack's. The learned potential is poor for open 4f shells, so it melted Y in place of Dy, and only the DFT relaxation tells the two apart. There Dy is trivalent, with its 4f electrons held in the core, so their levels are left out of the gap.", "check_against_measurements": "This method missed its check: for six elements, differences between mean shifts were 0.32 V off, where 0.25 was allowed and predicting no change gives 0.44. That supports a large change's direction, and not its size. The other quantities are unchecked. Measured with Dy alone, in other stacks: about −0.25 V from a 1 nm cap, of which an unknown share reached the interface (Van Elshocht et al., Journal of Vacuum Science and Technology B 27, 209, 2009). No measured shift was compared for Ga.", "limits": "There is no silicon channel, gate metal or fixed charge, and the layer was put at the interface by hand. The potentials have no explicit long-range electrostatics. PET-MAD's energies favour large dipoles more than r²SCAN's do, so it probably exaggerates differences between layers. The slab's free faces can set its gap. The melt's height is fixed by an assumed volume for each oxide, which the added thickness mostly repeats.", "note": "This is one small glass. Its step scatters from glass to glass by 0.6 to 1.2 V, depending on the layer, so only the mean of many is a prediction. A state's shares are as our DFT code divides it among the atoms, and another division would give other shares.", "caution": "Some of these results are doubtful; see the notes after them.", "zero_of_the_shifts": "The blank only adds HfO₂ to HfO₂, which should shift nothing, yet its vacuum step lies 0.26 ± 0.05 V from that of the stack with no layer, for an unknown cause. So the zero of these shifts is unsure by about that much, and those from the blank were mostly more negative than the measured ones. This layer's mean shift is negative from the blank and positive from the stack with no layer, so the calculation doesn't show which way it moves a threshold.", "threshold_shift_of_all_cells_V": {"mean": -0.204, "standard_error": 0.069, "cells": 127, "mean_from_the_stack_with_no_layer": 0.061}, "r2SCAN": {"vacuum_step_hafnia_less_silica_eV": -0.963, "slab_gap_eV": 3.883, "highest_filled_state_shares": {"Si": 0.0, "O": 0.96, "Hf": 0.04, "Dy": 0.0, "Ga": 0.0}, "lowest_empty_state_shares": {"Si": 0.01, "O": 0.53, "Hf": 0.36, "Dy": 0.02, "Ga": 0.08}, "threshold_shift_V": -0.581, "largest_force_left_eV_per_angstrom": 0.093, "dopants": {"Dy": {"effective_coordination_number": 4.71, "oxygen_bond_angstrom": 2.226, "share_of_its_oxygens_on_Si": 0.53, "share_of_its_oxygens_on_Hf": 0.59}, "Ga": {"effective_coordination_number": 4.05, "oxygen_bond_angstrom": 1.858, "share_of_its_oxygens_on_Si": 0.2, "share_of_its_oxygens_on_Hf": 0.73}}, "Si_O_Si_bridges": 42, "oxygens_on_one_Si": 12, "O_O_bonds": 0}, "structure_from_the_learned_potentials": {"cell_angstrom": [10.5, 10.5, 29.0], "elements": "Si O Si Si Si O O O O Si O O Si O O O O O Si O O Si O O Si Si O Si O Si O O O O Si O O Si O Si O O O Si Si O Si Si Si O Si O O O Si O O O O O O O O Si O O O O O Si O O Hf O Hf O O O O O O Hf O O O Hf Hf O Hf O O Hf Hf Hf O O Hf O Hf O O Hf Hf Hf O Hf O O O Hf O O Hf Hf Hf O O O O O O Hf O O Hf O O O O O O O O O O Hf O O Hf Hf O O O O O O O O Dy O O O O O Dy Ga Ga O Ga O Dy Ga Dy O", "tags": "00001001110001000001110011011001110110111000011011000011100110111100100022121212221221212222211121112112212222112212212112211122222111111211111111111111111111111111", "positions_angstrom": [[8.664, 9.329, 6.381], [10.185, 8.838, 6.32], [7.684, 6.596, 6.234], [7.259, 2.282, 8.66], [7.839, 8.542, 11.847], [2.057, 10.131, 6.302], [5.978, 1.662, 7.866], [2.43, 5.701, 11.268], [4.329, 7.351, 12.041], [2.735, 2.345, 9.292], [9.453, 3.037, 5.387], [3.985, 9.291, 7.777], [4.941, 5.082, 6.407], [10.214, 10.253, 10.018], [10.035, 4.465, 7.636], [1.264, 8.725, 8.366], [8.048, 9.364, 7.901], [1.68, 3.224, 8.434], [7.469, 8.053, 8.701], [3.934, 9.876, 12.738], [3.543, 7.324, 9.559], [2.247, 9.757, 12.568], [6.226, 5.941, 5.891], [8.746, 0.332, 5.771], [5.216, 4.315, 9.311], [3.82, 6.376, 10.843], [8.416, 2.32, 7.545], [9.073, 0.63, 10.842], [4.148, 3.137, 9.429], [5.539, 1.998, 6.321], [4.389, 0.881, 6.05], [3.28, 0.88, 16.413], [0.334, 4.997, 10.002], [7.972, 1.367, 9.869], [3.386, 0.126, 7.092], [2.167, 2.098, 10.757], [0.244, 5.454, 12.516], [2.026, 5.938, 6.255], [8.462, 10.032, 11.85], [4.888, 8.855, 11.888], [6.724, 3.681, 9.295], [6.88, 1.986, 5.398], [7.811, 8.13, 5.633], [4.512, 8.522, 9.079], [0.859, 4.606, 8.55], [9.532, 1.755, 12.008], [8.886, 1.932, 13.541], [1.22, 8.806, 6.744], [0.802, 6.04, 11.146], [4.997, 5.299, 10.593], [9.922, 4.499, 6.008], [8.8, 5.603, 5.612], [1.813, 5.718, 7.856], [5.887, 7.891, 8.56], [6.644, 9.029, 16.035], [1.806, 0.654, 13.246], [6.356, 8.955, 12.493], [4.932, 5.23, 8.011], [3.539, 5.602, 5.789], [0.448, 7.558, 10.616], [9.71, 1.053, 14.641], [0.9, 5.006, 5.491], [4.857, 9.425, 10.377], [0.829, 9.016, 9.938], [7.792, 8.087, 10.274], [8.507, 7.423, 12.715], [4.967, 3.49, 6.097], [1.839, 7.519, 6.002], [1.761, 8.504, 13.459], [8.409, 1.913, 5.974], [7.998, 6.759, 7.849], [3.024, 1.074, 8.335], [6.218, 5.287, 22.087], [7.33, 3.537, 21.796], [6.671, 10.454, 19.228], [10.051, 0.035, 21.599], [3.845, 3.862, 16.122], [7.661, 1.788, 23.61], [6.511, 1.839, 20.016], [4.852, 1.785, 23.562], [10.05, 3.53, 21.595], [3.554, 0.034, 23.185], [2.818, 5.526, 14.479], [2.082, 0.034, 21.793], [7.332, 0.04, 21.797], [7.23, 3.232, 15.467], [0.967, 1.784, 22.076], [1.296, 5.408, 19.868], [0.968, 8.785, 22.078], [2.41, 8.786, 23.608], [2.409, 1.787, 23.602], [8.806, 3.535, 23.183], [0.968, 5.283, 22.077], [7.112, 3.643, 19.384], [8.564, 9.209, 19.704], [2.322, 8.917, 16.19], [6.219, 8.789, 22.085], [0.092, 0.231, 17.302], [4.336, 2.394, 17.39], [2.134, 6.285, 17.026], [4.802, 0.038, 21.602], [1.757, 7.108, 18.775], [4.006, 9.569, 17.153], [8.806, 0.037, 23.185], [7.663, 5.286, 23.613], [10.14, 0.008, 19.302], [10.104, 1.786, 23.555], [4.853, 5.286, 23.561], [2.08, 7.035, 21.795], [6.216, 1.788, 22.086], [6.015, 4.885, 14.65], [6.11, 8.925, 17.611], [3.555, 7.034, 23.187], [3.552, 3.535, 23.186], [9.048, 7.373, 19.74], [10.049, 7.034, 21.595], [4.852, 8.784, 23.558], [0.7, 8.693, 19.758], [2.409, 5.284, 23.607], [8.518, 2.565, 16.676], [2.399, 3.228, 18.064], [8.808, 7.035, 23.186], [7.662, 8.791, 23.612], [7.582, 6.722, 18.624], [0.668, 3.609, 19.154], [8.391, 0.771, 18.521], [4.801, 7.035, 21.602], [10.104, 5.283, 23.552], [4.801, 3.535, 21.603], [2.081, 3.536, 21.79], [10.104, 8.78, 23.554], [6.057, 5.232, 19.99], [6.07, 3.486, 17.757], [6.069, 8.735, 20.059], [0.609, 1.721, 19.864], [1.889, 7.253, 15.063], [1.431, 2.887, 14.925], [7.33, 7.038, 21.802], [5.572, 7.035, 19.058], [1.903, 4.331, 16.221], [9.011, 4.325, 19.125], [4.889, 0.567, 18.341], [10.19, 6.876, 18.181], [5.134, 6.356, 17.27], [4.015, 2.863, 13.332], [3.563, 8.085, 18.681], [0.178, 6.408, 15.263], [7.26, 1.697, 13.772], [1.884, 2.877, 12.698], [8.05, 5.183, 16.136], [0.18, 4.197, 17.296], [2.0, 9.544, 10.972], [8.818, 3.533, 13.965], [7.068, 7.634, 15.374], [9.138, 5.807, 13.92], [8.94, 0.819, 16.585], [4.28, 4.345, 14.39], [5.193, 9.58, 15.42], [9.247, 5.382, 17.509], [7.775, 10.115, 15.922], [1.307, 0.669, 15.456], [6.383, 6.102, 16.044], [5.209, 0.951, 14.022], [5.62, 2.025, 15.77]]}, "structure_after_r2SCAN": {"cell_angstrom": [10.5, 10.5, 29.0], "elements": "Si O Si Si Si O O O O Si O O Si O O O O O Si O O Si O O Si Si O Si O Si O O O O Si O O Si O Si O O O Si Si O Si Si Si O Si O O O Si O O O O O O O O Si O O O O O Si O O Hf O Hf O O O O O O Hf O O O Hf Hf O Hf O O Hf Hf Hf O O Hf O Hf O O Hf Hf Hf O Hf O O O Hf O O Hf Hf Hf O O O O O O Hf O O Hf O O O O O O O O O O Hf O O Hf Hf O O O O O O O O Dy O O O O O Dy Ga Ga O Ga O Dy Ga Dy O", "tags": "00001001110001000001110011011001110110111000011011000011100110111100100022121212221221212222211121112112212222112212212112211122222111111211111111111111111111111111", "positions_angstrom": [[8.664, 9.329, 6.381], [10.185, 8.838, 6.32], [7.684, 6.596, 6.234], [7.259, 2.282, 8.66], [7.839, 8.614, 11.819], [2.057, 10.131, 6.302], [5.978, 1.662, 7.866], [2.461, 5.685, 11.243], [4.319, 7.398, 12.03], [2.745, 2.35, 9.286], [9.453, 3.037, 5.387], [3.985, 9.291, 7.777], [4.941, 5.082, 6.407], [10.195, 10.275, 9.974], [10.035, 4.465, 7.636], [1.264, 8.725, 8.366], [8.048, 9.364, 7.901], [1.68, 3.224, 8.434], [7.469, 8.053, 8.701], [3.917, 9.962, 12.671], [3.541, 7.327, 9.552], [2.237, 9.945, 12.482], [6.226, 5.941, 5.891], [8.746, 0.332, 5.771], [5.224, 4.322, 9.313], [3.845, 6.397, 10.839], [8.416, 2.32, 7.545], [9.067, 0.666, 10.801], [4.16, 3.142, 9.423], [5.539, 1.998, 6.321], [4.389, 0.881, 6.05], [3.186, 1.201, 16.279], [0.344, 5.024, 9.996], [7.924, 1.341, 9.84], [3.386, 0.126, 7.092], [2.17, 2.125, 10.741], [0.306, 5.442, 12.49], [2.026, 5.938, 6.255], [8.49, 10.088, 11.845], [4.877, 8.91, 11.875], [6.732, 3.688, 9.29], [6.88, 1.986, 5.398], [7.811, 8.13, 5.633], [4.512, 8.522, 9.079], [0.859, 4.606, 8.55], [9.482, 1.869, 11.885], [8.773, 2.093, 13.388], [1.22, 8.806, 6.744], [0.838, 6.074, 11.126], [5.024, 5.321, 10.59], [9.922, 4.499, 6.008], [8.8, 5.603, 5.612], [1.813, 5.718, 7.856], [5.887, 7.891, 8.56], [6.535, 9.313, 15.83], [1.864, 0.872, 13.137], [6.356, 9.002, 12.436], [4.932, 5.23, 8.011], [3.539, 5.602, 5.789], [0.5, 7.597, 10.626], [9.636, 1.249, 14.481], [0.9, 5.006, 5.491], [4.849, 9.449, 10.352], [0.833, 9.061, 9.921], [7.81, 8.13, 10.257], [8.54, 7.496, 12.653], [4.967, 3.49, 6.097], [1.839, 7.519, 6.002], [1.656, 8.724, 13.357], [8.409, 1.913, 5.974], [7.998, 6.759, 7.849], [3.024, 1.074, 8.335], [6.154, 5.635, 21.817], [7.266, 3.885, 21.527], [6.624, 10.79, 19.022], [9.988, 0.383, 21.329], [3.796, 4.105, 15.911], [7.597, 2.136, 23.341], [6.435, 2.212, 19.74], [4.788, 2.132, 23.293], [9.986, 3.878, 21.325], [3.49, 0.382, 22.916], [2.77, 5.846, 14.351], [2.018, 0.382, 21.524], [7.268, 0.387, 21.527], [7.123, 3.472, 15.346], [0.903, 2.132, 21.806], [1.246, 5.74, 19.642], [0.904, 9.132, 21.809], [2.346, 9.133, 23.338], [2.345, 2.135, 23.332], [8.742, 3.882, 22.914], [0.904, 5.631, 21.807], [7.088, 4.0, 19.103], [8.52, 9.496, 19.481], [2.233, 9.218, 16.037], [6.155, 9.136, 21.815], [0.03, 0.482, 17.102], [4.287, 2.686, 17.219], [2.087, 6.567, 16.887], [4.738, 0.385, 21.333], [1.69, 7.454, 18.61], [3.935, 9.892, 16.967], [8.742, 0.385, 22.916], [7.599, 5.633, 23.343], [10.089, 0.314, 19.097], [10.04, 2.133, 23.285], [4.789, 5.634, 23.292], [2.017, 7.382, 21.525], [6.152, 2.136, 21.816], [5.975, 5.132, 14.473], [5.983, 9.198, 17.399], [3.491, 7.381, 22.917], [3.488, 3.882, 22.916], [8.888, 7.64, 19.487], [9.985, 7.381, 21.325], [4.788, 9.132, 23.288], [0.707, 9.075, 19.536], [2.345, 5.632, 23.338], [8.489, 2.823, 16.472], [2.368, 3.558, 17.898], [8.744, 7.383, 22.917], [7.598, 9.139, 23.342], [7.464, 7.092, 18.313], [0.62, 3.934, 18.964], [8.345, 1.098, 18.342], [4.737, 7.383, 21.332], [10.04, 5.63, 23.282], [4.737, 3.883, 21.333], [2.017, 3.884, 21.52], [10.04, 9.128, 23.285], [6.014, 5.559, 19.713], [6.082, 3.822, 17.441], [6.018, 9.062, 19.811], [0.558, 2.044, 19.626], [1.795, 7.508, 14.984], [1.367, 3.15, 14.763], [7.266, 7.386, 21.532], [5.464, 7.377, 18.792], [1.867, 4.602, 16.051], [8.962, 4.758, 18.896], [4.848, 0.876, 18.14], [10.137, 7.233, 17.974], [5.021, 6.628, 17.031], [3.925, 3.182, 13.164], [3.509, 8.402, 18.487], [0.112, 6.556, 15.198], [7.147, 1.852, 13.579], [1.791, 3.164, 12.564], [8.01, 5.454, 15.936], [0.134, 4.442, 17.094], [2.006, 9.661, 10.893], [8.702, 3.69, 13.785], [6.934, 7.921, 15.162], [9.126, 5.878, 13.816], [8.882, 1.068, 16.391], [4.227, 4.664, 14.208], [5.1, 9.91, 15.225], [9.303, 5.729, 17.208], [7.703, 10.361, 15.787], [1.248, 0.93, 15.296], [6.333, 6.374, 15.863], [5.052, 1.272, 13.81], [5.536, 2.243, 15.598]]}, "notes_on_the_results": {"known_limit": "Where our DFT code holds a lanthanide's 4f shell in the core, it uses pslibrary's PAW files with an added f projector. That projector was set by agreement with VASP, so a repeat in VASP isn't wholly independent. "}, "run_times": ["melt and quench of 2 cells with the learned potential PET-MAD, 64 runs (164 atoms): 2,379 to 7,115 s each on 4 vCPUs (AMD EPYC, Intel Xeon).", "r²SCAN relaxation in our DFT code, 128 runs (164 atoms): 133 to 1,207 s each on 16 vCPUs (AMD EPYC, Intel Xeon).", "HSE06 single point in our DFT code, 4 runs (164 atoms): 446 to 975 s each on 16 vCPUs (AMD EPYC, Intel Xeon)."]}